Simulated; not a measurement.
{"formula": "ZrSe3", "space_group": "P2_1/m", "property": "point defect", "of": {"defect": "Cl on Se's site", "site": ["Se", "2e", 0.737, 0.25, 0.4456]}, "method": {"name": "r²SCAN+rVV10 supercell at one k-point, searched from several starting structures in PBEsol, corrected for its size, and set against HSE06's band edges", "program": "VASP 6.6.1, with our DFT code for the band edges and the permittivity, and pydefect 0.10.1 for the correction", "known_error": "Twenty donors' levels were 0.15 eV from measured ones on average, but the seven deeper than 0.1 eV were 0.4 off and the worst 1.4; formation energies were 0.5 eV off for Schottky and Frenkel pairs, nearly all in halides, and a like calculation of neutral oxygen vacancies was 0.8 eV off."}, "notes": ["A DX centre isn't ruled out, since the search has missed that deep state of charge −1 in other such donors. Only the nearest neighbours are listed, so longer bonds may be left out."], "caution": "Some of these results are doubtful; see the notes after them.", "structure": {"cell": {"a": 5.438, "b": 3.762, "c": 9.494, "beta": 97.56}, "sites": [["Zr", "2e", 0.2144, 0.25, 0.3435], ["Se", "2e", 0.0446, 0.25, 0.8267], ["Se", "2e", 0.6141, 0.25, 0.8326], ["Se", "2e", 0.737, 0.25, 0.4456]], "relaxed_in": "r²SCAN+rVV10", "starting_structure": "a measured one from the Crystallography Open Database"}, "values": {"host_band_gap_eV": 1.04, "stable_charges": [1, 0], "further_charges_may_be_stable": true, "transition_levels": [{"charges": "+1/0", "above_valence_band_eV": 1.0, "below_conduction_band_eV": 0.04, "kind": "shallow donor"}], "formation_energy_with_fermi_level_at_valence_band_top_eV": {"+1": -0.05, "0": 0.94}, "formation_energy_with_fermi_level_in_mid_gap_eV": 0.47, "growth_for_these_energies": {"favours_the_defect": "most", "chemical_potentials_from_elements_at_0_K_eV": {"Cl": -1.66, "Se": -0.26}, "in_equilibrium_with": ["solid ZrSe₂ from the Materials Project", "solid ZrCl₄ from the Materials Project"]}}, "ground_state": {"method": "r²SCAN+rVV10", "program": "our DFT code", "energy_above_hull_meV_per_atom": 0, "magnetic_order": "none"}, "notes_on_the_results": {"notes": ["Charges from +1 to −1 were calculated, in a supercell of 48 atoms whose images lie 10.3 Å apart. There, at one mean-value k-point, away from Γ, VASP relaxed ten defect structures with PBEsol, and then, with r²SCAN+rVV10, the best at each charge that the defect held. A relaxation stops, often at its first step in the second functional, once it is predicted to gain under 4 meV more in the first or 8 meV in the second, and that gain is counted. One that runs out of steps may have up to 50 meV left. The size correction (after Kumagai and Oba) uses a static permittivity of 6.9 to 17.4 by axis. Of three sites it is on the one that is lowest at a charge of +1, by 0.92 and 0.97 eV in PBEsol. Its other charges were started only there, and on another site its levels may differ.", "Aligned by the mean electrostatic potential, HSE06's valence-band top lies 0.21 eV below r²SCAN+rVV10's, and its conduction-band bottom 0.22 eV above r²SCAN+rVV10's, whose gap is 0.61 eV with the supercell's settings. Unless it is said below, a deep level stays put while those edges move, so its depth changes by that edge's shift.", "The level (+1/0) is shallow: no deeper state of its electron was found by a search that began in PBEsol, and a hydrogen-like model with a calculated band mass of 0.42 free-electron masses binds it by roughly 0.042 eV.", "At a charge of +1, it has 4 Zr at 2.72 to 2.96 Å, where Se had 4 Zr at 2.73 to 2.89 Å.", "With the Fermi level at the valence-band top, the formation energy is 3.03 eV at a charge of −1. By these runs that charge is never stable, and in a larger cell the defect may not keep it.", "Cl₂ is taken as no richer than at 1000 K and 1 bar, and all else is at 0 K. With the Fermi level less than 0.05 eV above the valence-band top its energy is below zero, so it would form until it had pushed the Fermi level back.", "The remaining notes are on the crystal's structure and ground state.", "At its size, the gap in r²SCAN+rVV10 is typically 20 to 40% too narrow, by our tests, and can be under half the real one."]}, "run_times": {"this_property": ["Our DFT code, r²SCAN single point, 2 runs (8 atoms): 15 s (48 k-points) and 20 s (210 k-points) on 4 vCPUs (Intel Xeon).", "Our DFT code, r²SCAN single point with band energies (8 atoms, 120 k-points, bands at 191 k-points): 21 s on 16 vCPUs (Intel Xeon).", "Our DFT code, r²SCAN single point with band energies, 4 runs (8 atoms, 120 k-points): from 7 s (bands at 4 k-points) to 17 s (bands at 29 k-points) on 4 vCPUs, summing to 49 s.", "Our DFT code, HSE06 single point with band energies (8 atoms, 80 k-points, bands at 4 k-points): 56 s on 16 vCPUs (AMD EPYC).", "Our DFT code, r²SCAN DFPT Γ-point phonons, permittivity and Born charges with their ground state (8 atoms, 120 k-points, 480-point k-mesh for the density and further k-points of its own for the field's response): 7.6 min on 16 vCPUs (Intel Xeon).", "pydefect, finite-size charge corrections, 10 runs: 2 to 3 s each on 4 vCPUs (AMD EPYC), summing to 27 s.", "Its runs, timed or not, include those on the perfect crystal, and any on an element, but not those behind its hull of competing phases."]}}